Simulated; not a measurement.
{"formula": "C15H18NOP", "space_group": "P2_1", "property": "orbital make-up of the electronic states", "method": {"name": "r²SCAN+rVV10, with Löwdin's projections of the states", "program": "our DFT code", "known_error": "In our tests on 61 crystals, our DFT code and VASP agreed within 0.05 eV on a centre and 1 point on a share nine times in ten, but another choice of orbitals often changes a share by 10 to 60% of itself, and typically moves a centre by 0.1 eV, or by 0.3 for an early metal's d and 0.7 for a metal's p."}, "notes": ["Our DFT code projects the states on free atoms' orbitals, made orthogonal by Löwdin's method, and our own script averages over energy, so counts and shares are approximate.", "A shell's centre is the mean energy of the middle 80% of its filled states, over all its element's atoms, and its marks are the means around their 10% and 90% points. Its count includes its share of the bonds, so a formally empty shell has one too.", "Energies are from the valence-band top, and states are counted down to −12 eV. A shell may have gaps between its marks, so its centre is a mean and needn't be a level. Weight in a distant band can pull a mark far out, and the centre too.", "The shares of the highest filled and the lowest empty state are means over any states that are degenerate with them. Those within 0.3 eV can differ, since a flatter band nearby can outweigh that state.", "The rest of the states lies in shells that aren't named, such as most elements' outer s, or in no orbital, as between the atoms.", "The remaining notes are on the crystal's structure and ground state.", "In a crystal of molecules, the gap in r²SCAN+rVV10 was typically 35 to 45% narrower than by G₀W₀ in our tests."], "caution": "Some of these results are doubtful; see the notes after them.", "structure": {"cell": {"a": 7.883, "b": 7.528, "c": 11.74, "beta": 106.86}, "sites": [["C", "2a", 0.0335, 0, 0.3084], ["C", "2a", 0.1073, 0.5695, 0.6383], ["C", "2a", 0.1053, 0.5196, 0.5237], ["C", "2a", 0.1527, 0.3621, 0.8793], ["C", "2a", 0.1919, 0.1257, 0.3404], ["C", "2a", 0.2109, 0.3601, 0.0059], ["C", "2a", 0.2212, 0.5944, 0.4673], ["C", "2a", 0.2319, 0.6944, 0.6982], ["C", "2a", 0.2272, 0.2384, 0.8175], ["C", "2a", 0.3416, 0.7231, 0.5272], ["C", "2a", 0.3357, 0.234, 0.0641], ["C", "2a", 0.3479, 0.77, 0.6433], ["C", "2a", 0.3531, 0.1171, 0.879], ["C", "2a", 0.408, 0.1118, 0.0027], ["C", "2a", 0.467, 0.7601, 0.3671], ["H", "2a", 0.0223, 0.0651, 0.131], ["H", "2a", 0.0106, 0.4203, 0.4764], ["H", "2a", 0.0521, 0.0021, 0.9558], ["H", "2a", 0.0766, 0.8698, 0.3482], ["H", "2a", 0.1483, 0.6767, 0.0381], ["H", "2a", 0.1524, 0.2566, 0.301], ["H", "2a", 0.1856, 0.2376, 0.7211], ["H", "2a", 0.217, 0.5523, 0.3783], ["H", "2a", 0.2381, 0.7329, 0.7885], ["H", "2a", 0.2409, 0.1421, 0.4365], ["H", "2a", 0.3, 0.0758, 0.3087], ["H", "2a", 0.3392, 0.7723, 0.299], ["H", "2a", 0.3771, 0.2324, 0.1606], ["H", "2a", 0.4087, 0.0239, 0.8292], ["H", "2a", 0.4461, 0.8667, 0.6886], ["H", "2a", 0.4371, 0.3494, 0.6533], ["H", "2a", 0.5047, 0.0152, 0.0501], ["H", "2a", 0.4872, 0.1227, 0.6307], ["P", "2a", 0.134, 0.5157, 0.0989], ["O", "2a", 0.4561, 0.8121, 0.4811], ["N", "2a", 0.0273, 0.4807, 0.82]], "relaxed_in": "r²SCAN+rVV10", "starting_structure": "a measured one from the Crystallography Open Database"}, "values": {"filled_shells": {"C 2p": {"electrons_per_atom": 2.9, "centre_eV": -5.24, "lower_mark_eV": -9.7, "upper_mark_eV": -1.5}, "H 1s": {"electrons_per_atom": 0.7, "centre_eV": -5.98, "lower_mark_eV": -10.4, "upper_mark_eV": -3.3}, "P 3p": {"electrons_per_atom": 3.2, "centre_eV": -3.3, "lower_mark_eV": -6.2, "upper_mark_eV": -1.4}, "O 2p": {"electrons_per_atom": 4.2, "centre_eV": -4.92, "lower_mark_eV": -8.4, "upper_mark_eV": -1.4}, "N 2p": {"electrons_per_atom": 3.8, "centre_eV": -5.66, "lower_mark_eV": -10.7, "upper_mark_eV": -0.2}}, "shares_within_0.3_eV_of_the_valence_band_top_percent": {"C 2p": 58, "N 2p": 35, "H 1s": 4, "O 2p": 1, "the rest": 2}, "shares_within_0.3_eV_of_the_conduction_band_bottom_percent": {"C 2p": 79, "H 1s": 7, "P 3p": 3, "N 2p": 1, "the rest": 9}, "shares_of_the_highest_filled_state_percent": {"C 2p": 60, "N 2p": 33, "H 1s": 3, "O 2p": 1, "the rest": 2}, "shares_of_the_lowest_empty_state_percent": {"C 2p": 74, "H 1s": 11, "P 3p": 6, "N 2p": 1, "the rest": 8}}, "ground_state": {"method": "r²SCAN+rVV10", "program": "our DFT code", "energy_above_hull_meV_per_atom": 197, "magnetic_order": "none"}, "notes_on_the_results": {"notes": ["What a shell has below the lowest energy that is counted, as in the 2s bands of N, O and F, is left out, so its count can be short. That limit may run through a band here, so the marks and centres of H 1s and N 2p may depend on it."]}, "run_times": {"this_property": ["Our DFT code, r²SCAN+rVV10 single point with density of states (72 atoms, 48 k-points, 320-point k-mesh for the density of states): 2.7 min on 16 vCPUs (AMD EPYC)."]}}